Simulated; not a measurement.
{"formula": "KBeScS3", "space_group": "Cmcm", "property": "relaxed structure and formation energy", "method": {"name": "r²SCAN", "program": "dft", "known_error": "On compounds other than oxides and halides in our tests, it missed measured formation enthalpies by 0.06 eV per atom and volumes by 1.6% on average. Its competing phases and elements may have used any of our builds. Put on one zero, their energies agreed within 0.13 meV per atom in nine of ten, but about one magnetic run in fifty ended in another state."}, "notes": ["A learned potential took the relaxation's first steps, and DFT finished it. No distortion of lower symmetry was looked for, except any that an order of spins or orbitals brings, so the crystal may be unstable against one.", "The hull is built from a list of measured and predicted phases of these elements, in the same method. Most of those were relaxed by a learned potential and then loosely by DFT, which in a few left the potential's cell as it was.", "In our tests the cohesive energies of 22 transition metals missed by 0.4 eV per atom on average, and a compound carries its elements' errors in proportion.", "A label such as S1 counts that element's sites, in the structure's order.", "Our list of phases has no other structure of this formula, so none was compared.", "The gap in r²SCAN is typically 20 to 30% too narrow, by our tests."], "values": {"formation_energy_eV_per_atom": -1.752, "energy_above_hull_meV_per_atom": 11, "cohesive_energy_eV_per_atom": 4.67, "band_gap_eV": 2.4, "gap_is_direct": false, "least_direct_gap_eV": 2.48, "density_g_per_cm3": 2.46, "volume_Å3_per_atom": 21.33, "magnetic_order": "none", "dimensions_of_bonding": 3, "is_polar": false, "nearest_neighbours_Å": {"Be–S": 2.08, "Sc–S": 2.57, "K–S": 3.22}, "neighbours": {"K": "8 S (2 at 3.22, 4 at 3.24 and 2 at 3.63 Å) and 2 Be at 3.61 Å", "Be": "4 S (2 at 2.08 and 2 at 2.25 Å) [BeS₄ tetrahedron, angles 108 to 116°]", "Sc": "6 S (4 at 2.57 and 2 at 2.58 Å) [ScS₆ octahedron, angles 86 to 94°]", "S1": "2 Be at 2.25 Å (110° apart), 2 Sc at 2.58 Å and 2 K at 3.22 Å", "S2": "1 Be at 2.08 Å, 2 Sc at 2.57 Å and 3 K (2 at 3.24 and 1 at 3.63 Å)"}, "shortest_distances_of_other_pairs_Å": {"Be–Sc": 3.13, "K–K": 3.69, "Be–Be": 3.69, "Sc–Sc": 3.69}, "lowest_mixture_of_other_formulas": [{"formula": "KScS2", "space_group": "R-3m", "share_of_atoms": 0.667, "formation_energy_eV_per_atom": -2.033}, {"formula": "BeS", "space_group": "F-43m", "share_of_atoms": 0.333, "formation_energy_eV_per_atom": -1.222, "structure_is_from": "the Materials Project"}], "energy_above_that_mixture_meV_per_atom": 11}, "structure": {"cell": {"a": 3.691, "b": 14.04, "c": 9.877}, "sites": [["K", "4c", 0, 0.2588, 0.25], ["Be", "4c", 0, 0.5376, 0.25], ["Sc", "4a", 0, 0, 0], ["S", "4c", 0, 0.9464, 0.25], ["S", "8f", 0, 0.3834, 0.5715]], "relaxed_in": "r²SCAN", "before_relaxation": {"source": "a calculated one from the Open Quantum Materials Database", "space_group": "Cmcm", "cell": {"a": 3.684, "b": 14.147, "c": 9.898}, "sites": [["K", "4c", 0, 0.2569, 0.25], ["Be", "4c", 0, 0.5351, 0.25], ["Sc", "4a", 0, 0, 0], ["S", "4c", 0, 0.9447, 0.25], ["S", "8f", 0, 0.3843, 0.5727]]}}, "notes_on_the_results": {"notes": ["Through its 4 S, Be shares edges with 4 Sc, and corners with 2 Be (Be–S–Be 110°). Through its 6 S, Sc shares edges with 4 Be and 2 Sc, and corners with 2 Sc (Sc–S–Sc 146°). That count leaves out K.", "The formation energy is relative to bcc K, hcp Be, hcp Sc (ferromagnetic in r²SCAN, unlike the real metal; the moments lower that metal by about 40 meV per Sc atom) and orthorhombic S₈.", "No moments survive from a start with parallel spins.", "The band gap is indirect, from Γ to the zone-boundary point k = (0, 1, 0). The least direct gap lies at the zone-boundary point k = (0, 1, 0). Here k is in the reciprocal axes of the conventional cell."]}, "run_times": {"relaxation_and_ground_state": ["The learned potential PET-MAD, first guess at the structure, which DFT may not use (12 atoms): 13 s on 4 vCPUs (AMD EPYC).", "r²SCAN single point, 2 runs (12 atoms): 18 s (160 k-points) and 20 s (48 k-points, spin-polarised) on 4 vCPUs (Intel Xeon).", "r²SCAN relaxation (12 atoms, 48 k-points, 5 steps): 33 s on 4 vCPUs (Intel Xeon).", "r²SCAN single point with band energies (12 atoms, 48 k-points, bands at 69 k-points): 8 s on 16 vCPUs (Intel Xeon).", "r²SCAN single point with band energies (12 atoms, 48 k-points, bands at 8 k-points): 13 s on 4 vCPUs (Intel Xeon).", "Together these used 8.6 vCPU-minutes."]}}